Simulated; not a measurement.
{"formula": "GdCu2Si2", "space_group": "I4/mmm", "property": "electric field gradients and quadrupole couplings", "method": {"name": "r²SCAN", "program": "dft", "known_error": "In our tests on 74 crystals, none a known magnet or with a U, 83 quadrupole couplings lay typically 10% from the measured ones, but small ones can be far off, and in four salts with nearly degenerate d orbitals Fe's Mössbauer splittings were mostly 1.6 to 3 times too large."}, "notes": ["The gradients are for atoms at rest. Vzz is the tensor's principal value of largest size. A coupling is the size of eQVzz/h, for the isotope's tabulated quadrupole moment Q (Stone, IAEA, INDC(NDS)-0833, 2021).", "Spin–orbit coupling is left out, which can move the gradients at and beside Gd. In our tests it moved some heavy elements' by next to nothing, and Bi's in Bi₂Se₃ by over half.", "The gradient at Gd is less sure than the known error says: in our tests on three metals, Gd's was 0.4 to 1.6 times the measured one.", "The gradients are those of the magnetic state, whose order, uneven filling of the orbitals or slight distortion can give a site a gradient or an asymmetry that the structure's symmetry forbids. Where it makes a site's atoms differ, the largest is given. An NQR line leaves out the hyperfine field of that order, which would split it.", "The remaining notes are on the crystal's structure and ground state.", "r²SCAN can choose the wrong magnetic order in a metal."], "caution": "Some of these results are doubtful; see the notes after them.", "structure": {"cell": {"a": 3.991, "c": 9.901}, "sites": [["Gd", "2a", 0, 0, 0], ["Cu", "4d", 0, 0.5, 0.25], ["Si", "4e", 0, 0, 0.3807]], "relaxed_in": "r²SCAN", "starting_structure": "a calculated one from the Materials Project"}, "values": {"sites": {"Gd": {"Vzz_1e21_V_per_m2": 2.97, "asymmetry": 0.0, "isotope": "155Gd", "quadrupole_coupling_size_MHz": 91.2, "highest_NQR_line_MHz": 45.6}, "Cu": {"Vzz_1e21_V_per_m2": -1.46, "asymmetry": 0.01, "Vzz_axis": "along c", "isotope": "63Cu", "quadrupole_coupling_size_MHz": 7.78, "highest_NQR_line_MHz": 3.89}, "Si": {"Vzz_1e21_V_per_m2": 1.36, "asymmetry": 0.04}}}, "ground_state": {"method": "r²SCAN", "program": "dft", "energy_above_hull_meV_per_atom": 0, "magnetic_order": "antiferromagnetic"}, "notes_on_the_results": {"notes": ["By Löwdin's projections, Cu's d orbitals hold 9.69 electrons, and dxy + dx²−y² − (dxz + dyz)/2 − dz² is +0.02, with z along the axis of Vzz. These counts move charge from anions to cations, so they compare only between sites with like neighbours, and to about 0.03 electron. A positive imbalance makes Vzz more positive, but uneven p orbitals, which aren't counted, often outweigh it.", "At Gd and Si, a coarser mesh of k-points may change the gradient by up to a quarter, or by 0.04 × 10²¹ V/m² where it is small."]}, "run_times": {"this_property": ["r²SCAN single point with electric field gradients, 2 runs (10 atoms, spin-polarised): 51 s (1,152 k-points) and 2.0 min (2,916 k-points) on 16 vCPUs (AMD EPYC).", "r²SCAN single point (10 atoms, 588 k-points, spin-polarised): 46 s on 16 vCPUs (AMD EPYC).", "Together these used 58 vCPU-minutes."]}}